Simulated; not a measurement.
{"formula": "Sc3Am(BO3)4", "space_group": "C2", "property": "band gap", "method": {"name": "HSE06, without phonons or spin–orbit coupling", "program": "our DFT code", "known_error": "We have no test on such magnets, and in our tests on four magnetic dioxides of actinides HSE06 missed the measured gap by 0.3 eV on average."}, "notes": ["The least direct gap is taken within one spin.", "With americium this gap may depend on the code: in our one test, of its diiodide, VASP's was 0.4 eV narrower than our DFT code's.", "HSE06's band edges were sought on its k-mesh, at points where the ground state's bands lie at or near their edges, and where its own levels pointed to a narrower gap. So a place that symmetry doesn't fix is usually taken from those bands, and is only rough.", "Spin–orbit coupling, which is left out, splits a partly filled f shell, and may change this gap markedly.", "Coordinates of k are in the reciprocal axes of the conventional cell.", "The remaining notes are on the crystal's structure and ground state.", "Nearly all the compounds of Am from which the hull is built are copies of like elements' compounds, so a missing competing phase is likelier than usual.", "A partly filled 5f shell has several states in r²SCAN, and a calculation can end in one that is up to 0.1 eV per atom above the lowest, with another gap and another ranking of the magnetic orders. An order of the 5f electrons can distort a crystal far more here than it really does: in our tests it strained a cubic one by 3.5%. In our tests against measurement, r²SCAN bound trivalent americium too weakly, by about 0.8 eV for each Am atom, and tetravalent by 0.4. So it can make americium divalent where it really isn't.", "The ground state's moments on americium are the spins alone, without the orbital moments that spin–orbit coupling brings. In trivalent americium, the usual kind, the orbital moment cancels the spin, so americium may really have no moment.", "r²SCAN puts the filled 5f levels of americium too high and the empty ones too low, so the real gap may be much wider than r²SCAN's, as it was by 1.5 to 2 eV in our tests of three dioxides.", "r²SCAN can choose the wrong magnetic order, or give one to a crystal that really has none."], "caution": "The crystal's structure or ground state is in some doubt; see the notes after the results.", "structure": {"cell": {"a": 7.91, "b": 9.634, "c": 6.258, "beta": 113.24}, "sites": [["Sc", "2a", 0, 0, 0], ["Sc", "4c", 0.2213, 0.3274, 0.5334], ["Am", "2a", 0, 0.5819, 0], ["B", "2b", 0, 0.0487, 0.5], ["B", "2b", 0, 0.6007, 0.5], ["B", "4c", 0.225, 0.2787, 0.0499], ["O", "2b", 0, 0.1916, 0.5], ["O", "2b", 0, 0.4585, 0.5], ["O", "4c", 0.0694, 0.9782, 0.3611], ["O", "4c", 0.0912, 0.6679, 0.3852], ["O", "4c", 0.1719, 0.3647, 0.1862], ["O", "4c", 0.1926, 0.8309, 0.0913], ["O", "4c", 0.213, 0.1359, 0.0518]], "relaxed_in": "r²SCAN", "starting_structure": "a guess, made by putting other elements into another crystal's structure, with its cell estimated from like compounds, by learned potentials and a fit to DFT's volumes"}, "values": {"band_gap_eV": 3.57, "gap_type": "indirect, but nearly direct", "valence_top_at": "near k = (0, 0.67, 0)", "conduction_bottom_at": "near k = (0.41, 0, −0.22)", "least_direct_gap_eV": 3.59, "least_direct_gap_at": "Γ", "band_gap_with_spin_orbit_eV": null}, "ground_state": {"method": "r²SCAN", "program": "our DFT code", "energy_above_hull_meV_per_atom": 6, "band_gap_eV": 0.88, "band_gap_with_spin_orbit_eV": 0.67, "magnetic_order": "ferromagnetic", "kind_of_order_is_decided_in_this_method": false}, "notes_on_the_results": {"notes": ["Both edges belong to the majority spin.", "HSE06 with spin–orbit coupling isn't set up here for magnets. The change that the coupling makes in r²SCAN would leave a gap of 3.36 eV, but what it does to this partly filled shell there needn't hold in HSE06.", "The remaining notes are on the crystal's structure and ground state.", "The crystal's relaxation began in space group R32 with 20 atoms in the primitive cell, and didn't keep that symmetry.", "The magnetic order is undecided, since the lowest states are too close to rank with confidence."]}, "run_times": {"this_property": ["Our DFT code, HSE06 single point with band energies, 2 runs (20 atoms, 45 k-points, bands at 7 k-points, spin-polarised): 3.0 to 5.2 min each on 16 vCPUs.", "Our DFT code, PBEsol+U single point, 2 runs (20 atoms, 12 k-points, spin-polarised): 11 to 13 s each on 4 vCPUs (Intel Xeon).", "Our DFT code, PBEsol+U search for the lowest filling of the orbitals (20 atoms, 12 k-points, spin-polarised, light settings): 29 s on 4 vCPUs (Intel Xeon).", "Together these used 2.2 vCPU-hours."]}}